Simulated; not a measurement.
{"step": "Si3H8* + Br* → SiH3SiH2SiH2* + HBr*", "face": "tetragonal MoSi₂(112)", "about": "Part of a network of reactions for the thermal atomic layer deposition of MoSi2 on itself. The slab was cut from the crystal at rev-vdW-DF2's lattice (a = 3.215, c = 7.867 Å), and is 8.3 Å thick, with its lowest 57% of atoms held and Si outermost. In rev-vdW-DF2 it had the lowest surface energy of 19 endings of 9 low-index faces that aren't polar, each in its smallest cell, at chemical potentials midway between those of the film's equilibria with its two neighbouring solids. In rev-vdW-DF2's tests of this slab with Cl, CO and an adatom, a finer k-mesh than the energies' moved an energy of adsorption by up to 0.02 eV (1.8%), a wider cell (where the site was the same) by 0.03 eV (2.3%), and more held layers by 0.09 eV (7.4%), where the percentages are of those energies' mean size. Its outer atoms shift off their symmetric places, in patterns that lie within 0.02 eV a cell of one another. The film is taken to be this form of the crystal, though it may grow in another, or be amorphous.", "method": "Plane-wave PAW DFT in our DFT code. rev-vdW-DF2 made the structures and vibrations, from starts that learned potentials proposed, and r²SCAN+rVV10, optB88-vdW and RPBE are single points on those structures. optB88-vdW is close kin to rev-vdW-DF2, so their agreement shows little, and RPBE has no dispersion, so it binds large fragments too weakly. A star marks what is adsorbed. Each fragment is alone in its cell on a clean face, where a film that grows is crowded and rough. Energies are electronic, with no zero-point energy unless they say so. The slab is Mo24Si60, with its lowest 48 atoms held, in a cell of 1.24 nm² by 27.5 Å, with a dipole correction. Its k-mesh is 2×2 shifted for structures and 3×3 for energies, which are extrapolated from a Gaussian smearing of 0.2 eV. Each energy had a search for lower electronic states. rev-vdW-DF2's also tested for a magnet, and the other methods have spin only where it found one. Wavenumbers are with the slab held still, so by the reduced mass the stretch of a bond to one of its atoms is too low, by up to about half where that atom is much the lighter. Reactants and products are each at their lowest found, and apart, from runs that aren't among those timed here. For a metal complex that any cycle doses, a whole silane, H2, O2, O3 and N2O, that is only among the forms in which it lands from the gas. Atoms count as bonded within 1.22 times the sum of their covalent radii plus 0.1 Å, and hollows of different stacking aren't told apart.", "search": "The learned potential PET-MAD began 18 scans and 40 guesses with the bonds half made, and refined the lowest, which it also tried at 24 other places. Another learned potential climbed from 32 copies of the lowest tops. DFT tried 4 of the lowest paths, and a lower one may exist. Moves between sites and conformers are taken to be faster than the step. One calculator jumped between all these structures, which is the likely cause of any warning on its trajectory's energy.", "known_errors": ["Against 15 barriers of small molecules on Ru, Rh, Ir and NiAl, derived from measurements (three are those of functionals that match molecular beams, one of them RPBE), the mean absolute error was 0.41 eV (46% of the mean size) in rev-vdW-DF2, 0.50 (55%) in r²SCAN+rVV10, 0.35 (39%) in optB88-vdW and 0.16 (18%) in RPBE. On average rev-vdW-DF2 put the 7 from the gas 0.56 eV (77%) too low, the 5 splittings on the surface 0.29 eV (31%) too low and the 3 recombinations 0.28 eV (22%) too high. In rev-vdW-DF2, 29 differences between them of over 0.2 eV (0.87 on average) were 58% off, and 86% had the right sign. So rev-vdW-DF2 missed our pass mark (0.2 eV and 25%, with differences under 50% off and 85% right in sign). RPBE met it. Trends between faces are barely tested. No measured case had a halogen, a precursor or a large ligand, or was on Mo or a silicide.", "A random 162 steps were searched again on PET-MAD alone, about three times as hard and from another seed. In rev-vdW-DF2 its top was over 0.1 eV lower (about 14% of a typical barrier) in 24, and that much higher in 11. Only 10 of the lower ones were converged saddles that lead to the products, and those were at most 0.5 eV lower.", "As a test of the program alone, VASP made r²SCAN+rVV10 single points on the same structures for 1099 steps of smaller fragments without spin. Its barriers differed from our DFT code's by a mean 0.004 eV (0.6% of their mean size), and by at most 0.03."], "outcome": "The top is a saddle that was converged on DFT's forces, with a negative curvature along its mode. DFT relaxations from its two sides gave the structures before and after it. Those could stop at 0.05 eV/Å, so either may be a shelf and no true minimum.", "top_above_the_reactants_eV": {"rev-vdW-DF2": 1.25, "r²SCAN+rVV10": 1.3, "optB88-vdW": 1.36, "RPBE": 1.54, "range": "0.29 eV, 21% of their mean size (0.11 eV without RPBE)"}, "reaction_energy_eV": {"rev-vdW-DF2": 0.63, "r²SCAN+rVV10": 0.65, "optB88-vdW": 0.68, "RPBE": 0.66, "range": "0.05 eV, 8% of their mean size (0.05 eV without RPBE)", "signs": "agree"}, "rates": {"about": "By transition-state theory, at kT/h over the highest in free energy of the top and the two sides, with no tunnelling, diffusion or count of equivalent paths. Where two fragments meet, a constant is per site, and is to be multiplied by both coverages. The adsorbate's atoms vibrate harmonically on a rigid slab, with imaginary modes and those under 50 cm⁻¹ raised to that, which understates the entropy of what is loosely bound.", "°C": [200, 300, 400], "forward": {"rev-vdW-DF2_zero_point_change_to_the_top_eV": -0.11, "rev-vdW-DF2_prefactor_over_the_top_at_300_°C_per_s": "7.2e+11", "log10_rate_constant_per_s": {"rev-vdW-DF2": [-0.3, 1.9, 3.4], "r²SCAN+rVV10": [-0.8, 1.4, 3.0], "optB88-vdW": [-1.4, 0.9, 2.6], "RPBE": [-3.4, -0.7, 1.2], "range": [3.1, 2.6, 2.2], "range_without_RPBE": [1.1, 1.0, 0.8]}}, "backward": {"rev-vdW-DF2_zero_point_change_to_the_top_eV": -0.07, "rev-vdW-DF2_prefactor_over_the_top_at_300_°C_per_s": "9.9e+11", "log10_rate_constant_per_s": {"rev-vdW-DF2": [6.1, 7.2, 7.9], "r²SCAN+rVV10": [5.9, 7.0, 7.7], "optB88-vdW": [5.6, 6.7, 7.5], "RPBE": [3.4, 4.9, 6.0], "range": [2.7, 2.3, 1.9], "range_without_RPBE": [0.5, 0.5, 0.4]}}}, "in_rev-vdW-DF2": {"apart": {"Si3H8*": "no bond to the slab", "Br*": "Br to 1 Si", "HBr*": "no bond to the slab", "SiH3SiH2SiH2*": "Si to 1 Si"}, "along_the_path": {"before": {"eV_against_the_top_on_the_structures_mesh": -0.65, "parting_Si8–H9_Å": 1.5, "forming_H9–Br12_Å": 3.63, "bonded": "Br to 1 Si"}, "top": {"eV_against_the_top_on_the_structures_mesh": 0.0, "parting_Si8–H9_Å": 1.8, "forming_H9–Br12_Å": 1.84, "bonded": "Si to 1 Si; Br to 1 Si"}, "after": {"eV_against_the_top_on_the_structures_mesh": -0.63, "parting_Si8–H9_Å": 3.96, "forming_H9–Br12_Å": 1.47, "bonded": "Si to 1 Si"}}, "at_the_top": {"bonds_to_the_slab_Å": {"Si8–Si(s)": [2.51], "Br12–Si(s)": [2.81]}, "own_bonds_Å": {"Si1–H2": 1.52, "Si1–H3": 1.5, "Si1–H4": 1.5, "Si1–Si5": 2.35, "Si5–H6": 1.5, "Si5–H7": 1.5, "Si5–Si8": 2.35, "Si8–H9": 1.8, "Si8–H10": 1.5, "Si8–H11": 1.51, "H9–Br12": 1.84}, "bader_charge_e": -0.36, "bader_charges_e": {"Si1": 1.83, "Si5": 1.4, "Si8": 1.38, "Br12": -0.42}, "work_function_eV": {"clean": 4.58, "with_it": 4.56}, "largest_move_of_a_slab_atom_Å": 0.13, "wavenumbers_cm-1": "675i 34 41 53 61 69 83 92 117 145 164 232 348 379 426 440 453 483 526 590 644 679 735 832 869 881 892 900 1010 1922 2062 2112 2121 2136 2141 2153", "structure_Å": "Si1 0.00 0.00 3.24; H2 0.92 -0.51 2.14; H3 0.71 -0.25 4.53; H4 -0.14 1.47 3.02; Si5 -2.03 -1.16 3.11; H6 -2.70 -1.11 4.45; H7 -2.93 -0.52 2.10; Si8 -1.66 -3.40 2.49; H9 -3.30 -3.62 1.80; H10 -2.04 -4.38 3.56; H11 -0.21 -3.67 2.16; Br12 -5.03 -3.34 2.39; Si(s) -2.25 -3.62 0.06; Si(s) -4.85 -2.82 -0.36"}}, "notes": ["Si3H8* is taken as it lands from the gas, with no full bond from its Si to the slab. A form with one may be much lower, and may be the one in which it lands on another face."], "run_times": ["a search for a fragment's poses with the learned potential PET-MAD (95 atoms): 628 s on 16 vCPUs (AMD EPYC).", "a search for a step's saddles with the learned potential PET-MAD (96 atoms): 2,065 s on 16 vCPUs (AMD EPYC).", "rev-vdW-DF2 search for a saddle and its ends in our DFT code, with the learned potential PET-MAD choosing the steps, 2 runs (96 atoms): 401 to 952 s each on 16 vCPUs (AMD EPYC).", "rev-vdW-DF2 relaxation of a slab in our DFT code (84 atoms): 23 s on 16 vCPUs (AMD EPYC).", "rev-vdW-DF2 single point on a slab in our DFT code, with a search for lower electronic states, 3 runs (84 to 96 atoms): 18 to 292 s each on 16 vCPUs (AMD EPYC).", "r²SCAN+rVV10 single point on a slab in our DFT code, with a search for lower electronic states, 2 runs (84 to 96 atoms): 123 to 169 s each on 16 vCPUs (AMD EPYC).", "optB88-vdW single point on a slab in our DFT code, with a search for lower electronic states, 2 runs (84 to 96 atoms): 34 to 44 s each on 16 vCPUs (AMD EPYC).", "RPBE single point on a slab in our DFT code, with a search for lower electronic states, 2 runs (84 to 96 atoms): 23 to 38 s each on 16 vCPUs (AMD EPYC).", "searches for saddles and their ends with a learned potential, and not DFT (96 atoms): 7 s on one shared H100.", "rev-vdW-DF2 force constants of an adsorbate by finite differences in our DFT code, 2 runs (96 atoms): 425 to 507 s each on 16 vCPUs (AMD EPYC, Intel Xeon)."]}